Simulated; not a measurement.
{"series": "Permittivity and gap: perovskite LaMO₃, as a (110) film at +2% biaxial strain", "what_changes": "M", "about": "These values are gathered from the members' own records, and the series may have further members that aren't given here. A pair of members is compared in the methods that have both. The methods disagree on it if two put it in opposite orders, each by more than any stated margin, and it's otherwise too close to tell if one is within that margin. Signs are counted likewise. A percentage is null where the mean size is within the margin. Agreement between methods doesn't show that they're right.", "quantities": [{"quantity": "1000 over the static permittivity normal to the film", "methods_and_checks": ["DFT in VASP at 0 K, in small ordered cells, from structures that the learned potential PET-MAD proposed. Each functional has its own relaxations. A ferroelectric cell's permittivity is that of one frozen domain. So a dopant or strain that makes it more polar can lower it here, and yet raise it at room temperature, by bringing the Curie point nearer. No such permittivity has a check against measurements. Of the checks against measurements that bear on such cells, r²SCAN+rVV10 passed 2 and missed 1, as the members' records say."], "members": [{"member": "Al", "r²SCAN+rVV10": 38.4, "PBEsol": 36.3, "LDA": 39.2}, {"member": "Lu", "r²SCAN+rVV10": 34.6, "PBEsol": 33.7, "LDA": 35.3}, {"member": "Sc", "r²SCAN+rVV10": 32.2, "PBEsol": 30.5, "LDA": 31.8}], "agreement": {"margin": 0.5, "all methods": {"on_each_member's_sign": {"agree": 3, "disagree": 0}, "on_each_pair's_order": {"agree": 3, "disagree": 0}}, "PBEsol against r²SCAN+rVV10": {"on_each_member's_sign": {"agree": 3, "disagree": 0}, "on_each_pair's_order": {"agree": 3, "disagree": 0}, "mean_difference": -1.57, "mean_absolute_difference_as_percent_of_the_mean_size": 4.5, "mean_absolute_difference_in_changes_between_members_as_percent_of_their_mean_size": 19.4}, "LDA against r²SCAN+rVV10": {"on_each_member's_sign": {"agree": 3, "disagree": 0}, "on_each_pair's_order": {"agree": 3, "disagree": 0}, "mean_difference": 0.367, "mean_absolute_difference_as_percent_of_the_mean_size": 1.8, "mean_absolute_difference_in_changes_between_members_as_percent_of_their_mean_size": 19.4}}}, {"quantity": "1000 over the mean static permittivity", "methods_and_checks": ["DFT in VASP at 0 K, in small ordered cells, from structures that the learned potential PET-MAD proposed. Each functional has its own relaxations. A ferroelectric cell's permittivity is that of one frozen domain. So a dopant or strain that makes it more polar can lower it here, and yet raise it at room temperature, by bringing the Curie point nearer. No such permittivity has a check against measurements. Of the checks against measurements that bear on such cells, r²SCAN+rVV10 passed 2 and missed 1, as the members' records say."], "members": [{"member": "Al", "r²SCAN+rVV10": 34.6, "PBEsol": 33.8, "LDA": 36.0}, {"member": "Lu", "r²SCAN+rVV10": 33.6, "PBEsol": 32.4, "LDA": 34.1}, {"member": "Sc", "r²SCAN+rVV10": 31.8, "PBEsol": 29.9, "LDA": 31.5}], "agreement": {"margin": 0.5, "all methods": {"on_each_member's_sign": {"agree": 3, "disagree": 0}, "on_each_pair's_order": {"agree": 3, "disagree": 0}}, "PBEsol against r²SCAN+rVV10": {"on_each_member's_sign": {"agree": 3, "disagree": 0}, "on_each_pair's_order": {"agree": 3, "disagree": 0}, "mean_difference": -1.3, "mean_absolute_difference_as_percent_of_the_mean_size": 3.9, "mean_absolute_difference_in_changes_between_members_as_percent_of_their_mean_size": 39.3}, "LDA against r²SCAN+rVV10": {"on_each_member's_sign": {"agree": 3, "disagree": 0}, "on_each_pair's_order": {"agree": 3, "disagree": 0}, "mean_difference": 0.533, "mean_absolute_difference_as_percent_of_the_mean_size": 2.2, "mean_absolute_difference_in_changes_between_members_as_percent_of_their_mean_size": 60.7}}}, {"quantity": "the permittivity between fields of ±1 MV/cm normal to the film", "methods_and_checks": ["DFT in VASP at 0 K, in small ordered cells, from structures that the learned potential PET-MAD proposed. Each functional has its own relaxations. For such cells it has no check against measurements."], "members": [{"member": "Al", "r²SCAN+rVV10": 26.0, "PBEsol": 27.5, "LDA": 25.6}, {"member": "Lu", "r²SCAN+rVV10": 29.1, "PBEsol": 29.9, "LDA": 28.4}, {"member": "Sc", "r²SCAN+rVV10": 30.9, "PBEsol": 32.8, "LDA": 31.5}], "agreement": {"margin": 0.9, "all methods": {"on_each_member's_sign": {"agree": 3, "disagree": 0}, "on_each_pair's_order": {"agree": 3, "disagree": 0}}, "PBEsol against r²SCAN+rVV10": {"on_each_member's_sign": {"agree": 3, "disagree": 0}, "on_each_pair's_order": {"agree": 3, "disagree": 0}, "mean_difference": 1.4, "mean_absolute_difference_as_percent_of_the_mean_size": 4.9, "mean_absolute_difference_in_changes_between_members_as_percent_of_their_mean_size": 22.4}, "LDA against r²SCAN+rVV10": {"on_each_member's_sign": {"agree": 3, "disagree": 0}, "on_each_pair's_order": {"agree": 3, "disagree": 0}, "mean_difference": -0.167, "mean_absolute_difference_as_percent_of_the_mean_size": 2.0, "mean_absolute_difference_in_changes_between_members_as_percent_of_their_mean_size": 26.5}}}, {"quantity": "the gap, in eV", "methods_and_checks": ["DFT in VASP at 0 K, in small ordered cells, from structures that the learned potential PET-MAD proposed. Each functional has its own relaxations, but for the hybrids and any G₀W₀, which are on the r²SCAN+rVV10 structures. Of the checks against measurements that bear on such cells, HSE06 passed 1 and missed none, as the members' records say."], "members": [{"member": "Al", "r²SCAN+rVV10": 4.12, "PBEsol": 3.7, "LDA": 3.65, "HSE06": 5.1, "dielectric-dependent hybrid": 5.49}, {"member": "Lu", "r²SCAN+rVV10": 5.12, "PBEsol": 4.51, "LDA": 4.45, "HSE06": 6.62, "dielectric-dependent hybrid": 7.01}, {"member": "Sc", "r²SCAN+rVV10": 4.54, "PBEsol": 3.96, "LDA": 3.92, "HSE06": 5.93, "dielectric-dependent hybrid": 6.11}], "agreement": {"margin": 0.02, "all methods": {"on_each_member's_sign": {"agree": 3, "disagree": 0}, "on_each_pair's_order": {"agree": 3, "disagree": 0}}, "PBEsol against r²SCAN+rVV10": {"on_each_member's_sign": {"agree": 3, "disagree": 0}, "on_each_pair's_order": {"agree": 3, "disagree": 0}, "mean_difference": -0.537, "mean_absolute_difference_as_percent_of_the_mean_size": 11.7, "mean_absolute_difference_in_changes_between_members_as_percent_of_their_mean_size": 19.0}, "LDA against r²SCAN+rVV10": {"on_each_member's_sign": {"agree": 3, "disagree": 0}, "on_each_pair's_order": {"agree": 3, "disagree": 0}, "mean_difference": -0.587, "mean_absolute_difference_as_percent_of_the_mean_size": 12.8, "mean_absolute_difference_in_changes_between_members_as_percent_of_their_mean_size": 20.0}, "HSE06 against r²SCAN+rVV10": {"on_each_member's_sign": {"agree": 3, "disagree": 0}, "on_each_pair's_order": {"agree": 3, "disagree": 0}, "mean_difference": 1.29, "mean_absolute_difference_as_percent_of_the_mean_size": 28.1, "mean_absolute_difference_in_changes_between_members_as_percent_of_their_mean_size": 52.0}, "dielectric-dependent hybrid against r²SCAN+rVV10": {"on_each_member's_sign": {"agree": 3, "disagree": 0}, "on_each_pair's_order": {"agree": 3, "disagree": 0}, "mean_difference": 1.61, "mean_absolute_difference_as_percent_of_the_mean_size": 35.1, "mean_absolute_difference_in_changes_between_members_as_percent_of_their_mean_size": 52.0}}}]}